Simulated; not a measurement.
{"formula": "Ba2Ru3O10", "space_group": "C2/m", "property": "band gap and magnetic moments under pressure", "method": {"name": "r²SCAN, from cells of slightly less and more volume with the shape and atoms relaxed, at 0 K", "program": "dft", "known_error": "In our tests of r²SCAN on nine mostly stiff crystals without moments, the gap's dE/d ln V was on average 1.0 eV from the measured one and its dE/dP 7 meV per GPa, though a soft crystal's error per GPa can be many times that, and those tests say nothing of a magnet's slopes."}, "notes": ["The remaining notes are on the crystal's structure and ground state.", "r²SCAN can choose the wrong magnetic order, or give one to a crystal that really has none."], "caution": "The crystal's structure or ground state is in some doubt; see the notes after the results.", "values": {"gap_slope_with_pressure_meV_per_GPa": -26.9, "gap_slope_with_log_volume_eV": 1.36, "least_direct_gap_slope_with_log_volume_eV": 1.21, "log_moment_slope_with_log_volume": 2.21, "hydrostatic_bulk_modulus_GPa": 50.4}, "structure": {"cell": {"a": 11.756, "b": 5.762, "c": 6.516, "beta": 104.77}, "sites": [["Ba", "4i", 0.3274, 0, 0.8476], ["Ru", "2a", 0, 0, 0], ["Ru", "4h", 0, 0.2362, 0.5], ["O", "4i", 0.1232, 0, 0.5428], ["O", "4i", 0.1584, 0, 0.088], ["O", "4i", 0.3939, 0, 0.4663], ["O", "8j", 0.0106, 0.2492, 0.8026]], "relaxed_in": "r²SCAN", "starting_structure": "a calculated one from the Open Quantum Materials Database"}, "ground_state": {"method": "r²SCAN", "program": "dft", "energy_above_hull_meV_per_atom": 61, "band_gap_eV": 0.26, "magnetic_order": "antiferromagnetic"}, "notes_on_the_results": {"notes": ["With 1% less and more volume (steps of 0.01 in ln V), and the shape and atoms relaxed, in the same magnetic order, the pressure changes by +0.51 and −0.50 GPa, which is a bulk modulus of 50.4 GPa. Each 1% of volume changes a by 0.62%, b by 0.58% and c by −0.06%, and the angles too.", "The r²SCAN gap changes by −14 meV when squeezed and by +13 meV when stretched, so dE/d ln V is 1.36 eV and dE/dP is −26.9 meV per GPa.", "The least direct gap changes by −13 meV when squeezed and by +12 meV when stretched, so its dE/d ln V is 1.21 eV and its dE/dP is −23.9 meV per GPa.", "The integral of the spin density's size, which is 0.31 μB per atom, changes by −2.33% when squeezed and by +2.09% when stretched, so d ln m/d ln V is 2.21.", "The remaining notes are on the crystal's structure and ground state.", "Another structure of this formula, one built by analogy with a form of Ba₂Os₃O₁₀, in space group C2/m too but with its atoms arranged differently, lies 36 meV per atom below the crystal.", "Against the structure on which the magnetic orders were first compared, the lowest one's relaxation strains the crystal by up to 3.4% and shifts atoms by up to 0.10 Å.", "Without a U, the gap in r²SCAN of a compound with moments on an open d shell can be several times too narrow.", "The ground state leaves out spin–orbit coupling, which is strong on Ru, and can change or remove the moments, and with them the order and any gap."]}, "run_times": {"this_property": ["r²SCAN relaxation in a fixed cell, 9 runs (30 atoms, 120 k-points, spin-polarised): from 60 s (2 steps) to 2.4 min (6 steps) on 16 vCPUs (AMD EPYC), summing to 16 min.", "r²SCAN single point with band energies, 3 runs (30 atoms, 120 k-points, bands at 104 k-points, spin-polarised): 65 to 89 s each on 16 vCPUs (AMD EPYC), summing to 3.7 min.", "Together these used 5.2 vCPU-hours."]}}